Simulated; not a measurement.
{"formula": "SrCaAs2O7", "space_group": "P-1", "property": "large polarons", "method": {"name": "r²SCAN, by Fröhlich's model and Feynman's solution of it, from the band masses, the Born charges and the vibrations at Γ", "program": "dft", "known_error": "In our tests on six simple semiconductors and halides, the electrons' coupling lay within 20% of the value that follows from measurements in five (listed by Devreese, arXiv:cond-mat/0004497) and was half of it in CuCl (whose measured phonon we took from memory), and holes, edges of d or f bands and compounds of Pb, Bi or Po weren't tested."}, "notes": ["Spin–orbit coupling is left out. Where an edge is made of the levels of As, other than s levels, it can change that carrier's mass severalfold, and the other values change with the mass.", "Masses are in electron masses, at the polar phonons' energy from each band edge, and α is the Fröhlich coupling. The model leaves out short-range forces, which can trap a carrier whatever its α.", "Here k is in the reciprocal vectors of the cell that is given.", "The remaining notes are on the crystal's structure and ground state.", "The gap in r²SCAN is typically 20 to 30% too narrow, by our tests."], "caution": "Some of these results are doubtful; see the notes after them.", "structure": {"cell": {"a": 5.889, "b": 7.173, "c": 7.551, "alpha": 101.58, "beta": 90.12, "gamma": 98.6}, "sites": [["Sr", "2i", 0.1839, 0.2727, 0.4383], ["Ca", "2i", 0.186, 0.1734, 0.9], ["As", "2i", 0.2939, 0.6725, 0.8793], ["As", "2i", 0.3156, 0.7773, 0.3204], ["O", "2i", 0.0965, 0.82, 0.8732], ["O", "2i", 0.1081, 0.9141, 0.3217], ["O", "2i", 0.212, 0.4489, 0.7672], ["O", "2i", 0.2567, 0.6302, 0.4643], ["O", "2i", 0.292, 0.6241, 0.1018], ["O", "2i", 0.4147, 0.1096, 0.6584], ["O", "2i", 0.4385, 0.2263, 0.1494]], "relaxed_in": "r²SCAN", "starting_structure": "a guess, made by putting other elements into another crystal's structure, and relaxing or resizing it with learned potentials"}, "values": {"electron_frohlich_coupling": 2.94, "electron_polaron_binding_meV": 143, "electron_polaron_mass_m_e": 0.9, "hole_frohlich_coupling": 15.8, "hole_polaron_binding_meV": null, "hole_polaron_mass_m_e": null, "mean_longitudinal_polar_phonon_meV": 47}, "ground_state": {"method": "r²SCAN", "program": "dft", "energy_above_hull_meV_per_atom": 0, "magnetic_order": "none"}, "notes_on_the_results": {"notes": ["ε∞ is 2.99 and ε₀ is 10.0, and 1/ε∞ − 1/ε₀, as a mean over directions, is 0.232. The longitudinal polar modes that screen most lie between 17 and 115 meV. One mean stands for them only roughly.", "Electrons, at Γ: the conductivity mass is 0.49, and α uses ⟨√m⟩² = 0.49. Summed over the polar modes, α is 2.94, and with a mean phonon of 47 meV the length √(ħ/2mω) is 12.9 Å. The polaron is bound by 143 meV, and its mass is 0.90.", "Holes, at a point near k = (−0.43, 0.1, 0.08): the conductivity mass is 12, and α uses ⟨√m⟩² = 14. Summed over the polar modes, α is 15.75, and with a mean phonon of 47 meV the length √(ħ/2mω) is 2.4 Å. The polaron is bound by 1360 meV, and its mass is 20000. With the band's anisotropy, the coupling is taken to add to the polaron's mass as α = 17.68 would in a round band. By direction and band, the masses run from about 6.5 to 31 or more, so one mass stands for them only roughly. The polaron's binding and mass count as no value, since so strongly coupled a carrier may well trap itself and hop, which a large polaron's model doesn't describe."]}, "run_times": {"this_property": ["r²SCAN DFPT Γ-point phonons, permittivity and Born charges with their ground state (22 atoms, 36 k-points, further k-points of its own for the field's response): 57 s on 16 vCPUs (AMD EPYC).", "r²SCAN single point with band energies, 2 runs (22 atoms, 36 k-points): 17 s (bands at 189 k-points) and 33 s (bands at 393 k-points) on 16 vCPUs (AMD EPYC).", "r²SCAN single point with band energies (22 atoms, 36 k-points, bands at 1 k-point): 21 s on 4 vCPUs (Intel Xeon).", "Together these used 30 vCPU-minutes."]}}